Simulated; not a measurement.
{"formula": "MgCdSi2P4", "space_group": "I-4", "property": "surface energy and band edges", "of": {"face": "(1 0 1)", "terminations": ["half a plane of Cd, with P at 0.84 Å beneath it as cut", "half a plane of Cd, with P at 0.63 Å beneath it as cut"]}, "method": {"name": "r²SCAN on a slab, with HSE06 for the band edges that are marked so", "program": "dft", "known_error": "In our tests on ten faces, ionisation energies were on average 0.4 eV off in HSE06 and 0.8 in r²SCAN, and up to 1.1 and 1.7 too low (MgO), and seven faces' affinities 0.3 and 0.4 eV off on average, and up to 0.9 and 1.2; the surface energy is untested."}, "notes": ["The band edges given are the crystal's own.", "Broken Si–P bonds may be left dangling, and a face that rebonds can have a far lower energy and other band edges.", "The surface stress is rough: in our test on one face of a metal, it went from 0.8 to 1.9 N/m with the mesh and the thickness.", "The cut leaves half of one plane on each side, and a face that ends in a whole plane can have very different values.", "The cut breaks 5.9 Cd–P (2.57 Å), 3.0 Mg–P (2.54 Å) and 3.0 Si–P (2.25 Å) bonds per nm², for the two new faces together.", "The slab's two sides differ, so its energy and stress are their means, and any pair of numbers is in the order of the terminations.", "The slab is bare and stoichiometric. A learned potential (PET-OMat) chose its cut and starting positions, from which r²SCAN relaxed it, with its middle held. A reconstruction may have been missed.", "The remaining notes are on the crystal's structure and ground state.", "The gap in r²SCAN is typically 20 to 30% too narrow, by our tests."], "caution": "Some of these results are doubtful; see the notes after them.", "values": {"mean_surface_energy_J_per_m2": 1.13, "ionisation_energy_eV": [5.85, 5.18], "electron_affinity_eV": [4.13, 3.46], "ionisation_energy_hse06_eV": [6.01, 5.49], "electron_affinity_hse06_eV": [3.9, 3.38], "work_function_eV": [4.97, 4.3], "mean_tensile_surface_stress_averaged_over_directions_N_per_m": 0.9, "outer_atoms_move_out_from_slab_middle_A": [{"Cd": -0.66}, {"Cd": -0.74}]}, "structure": {"cell": {"a": 5.702, "c": 10.355}, "sites": [["Mg", "2a", 0, 0, 0], ["Cd", "2c", 0, 0.5, 0.25], ["Si", "2b", 0, 0, 0.5], ["Si", "2d", 0, 0.5, 0.75], ["P", "8g", 0.2056, 0.253, 0.6231]], "relaxed_in": "r²SCAN", "starting_structure": "a calculated one from the Open Quantum Materials Database", "slab": {"atoms": 80, "thickness_A": 25.0, "surface_cell": {"a": 6.56, "b": 10.4, "gamma": 98.9}}}, "ground_state": {"method": "r²SCAN", "program": "dft", "energy_above_hull_meV_per_atom": 0, "magnetic_order": "none"}, "notes_on_the_results": {"notes": ["Relaxing moves Cd atoms by up to 1.1 Å, so the values are of a face that has rearranged, and may no longer end as it was cut.", "The slab has no gap, because its faces have states of their own or charge passes between them. Moments or a larger reconstruction could open a gap and lower the energy.", "HSE06 was run on a mesh that is coarse for a slab with no gap, so its band edges are less sure.", "The surface stress isn't converged with thickness: a thinner slab gives 0.4 N/m.", "Another cut of this face gives 0.99 J/m², as the mean of its two sides."]}, "run_times": {"this_property": ["The learned potential PET-OMat, first guess at the structure, which DFT may not use (8 atoms): 11 s on 4 vCPUs (Intel Xeon).", "The learned potential PET-OMat, screening and relaxations of candidate slabs, 3 runs (at most 128 atoms): from 91 s (1 face) to 5.0 min (14 faces) on 16 vCPUs (AMD EPYC), summing to 8.0 min.", "r²SCAN single point, 28 runs: from 13 s (32 atoms, 16 k-points, cell with vacuum) to 5.2 min (80 atoms, 54 k-points, cell with vacuum) on 16 vCPUs, summing to 29 min.", "r²SCAN single point, 6 runs: from 7 s (8 atoms, 96 k-points) to 30 s (24 atoms, 4 k-points, cell with vacuum) on 4 vCPUs, summing to 1.9 min.", "r²SCAN single point (48 atoms, 8 k-points, cell with vacuum): 4 s on one H100 GPU.", "r²SCAN relaxation in a fixed cell (24 atoms, 9 k-points, cell with vacuum, 5 steps): 62 s on 4 vCPUs (Intel Xeon Platinum 8375C).", "r²SCAN relaxation in a fixed cell, 10 runs (cell with vacuum): from 32 s (48 atoms, 6 k-points, 6 steps) to 6.7 min (80 atoms, 24 k-points, 12 steps) on 16 vCPUs (AMD EPYC), summing to 15 min.", "r²SCAN single point with band energies, 4 runs (cell with vacuum): from 55 s (40 atoms, 16 k-points, bands at 20 k-points) to 2.3 min (64 atoms, 15 k-points, bands at 22 k-points) on 16 vCPUs (AMD EPYC), summing to 6.5 min.", "r²SCAN single point with band energies (8 atoms, 4×4×4 k-mesh, bands at 1 k-point): 8 s on 4 vCPUs (AMD EPYC).", "HSE06 single point with band energies (8 atoms, 4×4×4 k-mesh, bands at 2 k-points): 12 s on 16 vCPUs (AMD EPYC).", "HSE06 single point, 5 runs (cell with vacuum): from 96 s (24 atoms, 4 k-points) to 51 min (48 atoms, 8 k-points) on 16 vCPUs (AMD EPYC), summing to 89 min.", "Together these used 40 vCPU-hours and 4 s of an H100.", "These runs were for 7 cuts of its faces together."]}}